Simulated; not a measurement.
{"formula": "V7O13", "space_group": "P-1", "property": "magnetic moments under pressure", "method": {"name": "r²SCAN+U (U = 1 eV on V), from cells of slightly less and more volume with the shape and atoms relaxed, at 0 K", "program": "dft", "known_error": "In our tests of r²SCAN on three strongly magnetic metals, the net moment's fall with pressure was within 12% of the measured one in two of them, but three times too small in YFe₂, and in 29 crystals whose d ln m/d ln V was 1 or more, another meta-GGA found no magnetic order in half, and typically differed by a factor of two in the rest."}, "notes": ["The remaining notes are on the crystal's structure and ground state.", "r²SCAN+U can choose the wrong magnetic order, or give one to a crystal that really has none."], "caution": "Some of these results are doubtful; see the notes after them.", "structure": {"cell": {"a": 5.462, "b": 6.952, "c": 11.218, "alpha": 83.02, "beta": 90.12, "gamma": 72.36}, "sites": [["V", "1a", 0, 0, 0], ["V", "1c", 0, 0.5, 0], ["V", "2i", 0.2071, 0.2818, 0.5603], ["V", "2i", 0.2165, 0.7816, 0.5532], ["V", "2i", 0.2012, 0.995, 0.2946], ["V", "2i", 0.1966, 0.4869, 0.2854], ["V", "2i", 0.4102, 0.2532, 0.8591], ["V", "2i", 0.3901, 0.7603, 0.8522], ["O", "2i", 0.0319, 0.4237, 0.8309], ["O", "2i", 0.0531, 0.5674, 0.5925], ["O", "2i", 0.1134, 0.7319, 0.9478], ["O", "2i", 0.1258, 0.7365, 0.3779], ["O", "2i", 0.1599, 0.8551, 0.7085], ["O", "2i", 0.1942, 0.0546, 0.4749], ["O", "2i", 0.2384, 0.9084, 0.1371], ["O", "2i", 0.2858, 0.0312, 0.8968], ["O", "2i", 0.3257, 0.2153, 0.2507], ["O", "2i", 0.3641, 0.33, 0.0141], ["O", "2i", 0.4213, 0.1881, 0.6794], ["O", "2i", 0.4574, 0.3376, 0.4449], ["O", "2i", 0.5074, 0.4871, 0.7959]], "relaxed_in": "r²SCAN+U (U = 1 eV on V)", "starting_structure": "a calculated one from the Materials Project"}, "values": {"log_moment_slope_with_log_volume": 0.37, "hydrostatic_bulk_modulus_GPa": 207}, "ground_state": {"method": "r²SCAN+U", "program": "dft", "energy_above_hull_meV_per_atom": 1, "magnetic_order": "ferromagnetic"}, "notes_on_the_results": {"notes": ["With 2% less and more volume (steps of 0.02 in ln V), and the shape and atoms relaxed, in the same magnetic order, the pressure changes by +4.35 and −3.93 GPa, which is a bulk modulus of 207 GPa. Each 1% of volume changes a by 0.33%, b by 0.33% and c by 0.37%, and the angles too.", "The integral of the spin density's size, which is 0.55 μB per atom, changes by −0.73% when squeezed and by +0.76% when stretched, so d ln m/d ln V is 0.37. The net moment doesn't change.", "Its elastic constants didn't settle whether the structure is mechanically stable, and these results are for it with its symmetry kept.", "The remaining notes are on the crystal's structure and ground state.", "The crystal comes out as a metal with its U, which suits insulators: a U favours moments, and an order of charges or orbitals that would open a gap can be missed."]}, "run_times": {"this_property": ["r²SCAN+U relaxation in a fixed cell, 11 runs (40 atoms, 216 k-points, spin-polarised): from 31 min (5 steps) to 2.9 h (10 steps) on 16 vCPUs, summing to 14 h."]}}